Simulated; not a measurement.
{"material": "amorphous SiO₂/largely crystalline HfO₂ with an oxide layer of 75% Sn and 25% Nd", "family": "dipole layers between amorphous silica and largely crystalline hafnia", "design": {"dopant": "Sn", "codopant": "Nd", "share": 25}, "added_cations_1e14_per_cm2": {"Nd": 1.81, "Sn": 5.44}, "method": "Learned potentials made this structure. NEP89 quenched the two films, and PET-MAD relaxed them, and then, with every mass set to 25 u, melted the middle of the stack at 5000 K, held it at 3200 K for 4.5 ps, cooled it to 1400 K in 9 ps and then to 100 K, and relaxed it. r²SCAN in our DFT code at 500 eV (PAW, Γ point, dipole correction) then relaxed it for up to 12 steps, towards 0.12 eV/Å. Atoms tagged 0 stayed where the potentials put them, and those tagged 2 moved as one body. The undoped stacks' and crystalline oxides' values were calculated beforehand in our DFT code, with the same PAW files. A threshold shift is the vacuum step of a blank, which is the same stack with a layer of HfO₂, less this stack's. The learned potential is poor for open 4f shells, so it melted La in place of Nd, and only the DFT relaxation tells the two apart. There Nd is trivalent, with its 4f electrons held in the core, so their levels are left out of the gap.", "check_against_measurements": "This method missed its check: for six elements, differences between mean shifts were 0.32 V off, where 0.25 was allowed and predicting no change gives 0.44. That supports a large change's direction, and not its size. The other quantities are unchecked. No measured shift was compared for Nd. No measured shift was compared for Sn.", "limits": "There is no silicon channel, gate metal or fixed charge, and the layer was put at the interface by hand. The potentials have no explicit long-range electrostatics. PET-MAD's energies favour large dipoles more than r²SCAN's do, so it probably exaggerates differences between layers. The slab's free faces can set its gap. The melt's height is fixed by an assumed volume for each oxide, which the added thickness mostly repeats.", "note": "This is one small glass. Its step scatters from glass to glass by 0.6 to 1.2 V, depending on the layer, so only the mean of many is a prediction. A state's shares are as our DFT code divides it among the atoms, and another division would give other shares.", "caution": "Some of these results are doubtful; see the notes after them.", "zero_of_the_shifts": "The blank only adds HfO₂ to HfO₂, which should shift nothing, yet its vacuum step lies 0.26 ± 0.05 V from that of the stack with no layer, for an unknown cause. So the zero of these shifts is unsure by about that much, and those from the blank were mostly more negative than the measured ones. This layer's mean shift is negative from the blank and positive from the stack with no layer, so the calculation doesn't show which way it moves a threshold.", "threshold_shift_of_all_cells_V": {"mean": -0.174, "standard_error": 0.07, "cells": 122, "mean_from_the_stack_with_no_layer": 0.072}, "r2SCAN": {"vacuum_step_hafnia_less_silica_eV": -0.857, "slab_gap_eV": 3.156, "highest_filled_state_shares": {"O": 0.96, "Si": 0.01, "Hf": 0.02, "Sn": 0.01, "Nd": 0.0}, "lowest_empty_state_shares": {"O": 0.61, "Si": 0.02, "Hf": 0.08, "Sn": 0.29, "Nd": 0.01}, "threshold_shift_V": -0.92, "largest_force_left_eV_per_angstrom": 0.111, "dopants": {"Nd": {"effective_coordination_number": 4.54, "oxygen_bond_angstrom": 2.319, "share_of_its_oxygens_on_Si": 0.62, "share_of_its_oxygens_on_Hf": 0.38}, "Sn": {"effective_coordination_number": 5.32, "oxygen_bond_angstrom": 2.052, "share_of_its_oxygens_on_Si": 0.23, "share_of_its_oxygens_on_Hf": 0.77}}, "Si_O_Si_bridges": 41, "oxygens_on_one_Si": 14, "O_O_bonds": 0}, "structure_from_the_learned_potentials": {"cell_angstrom": [10.5, 10.5, 30.0], "elements": "O O Si O Si Si Si O O O O Si O O O O O O O Si O Si O Si O Si Si O O Si O Si O O O O O Si O O Si O Si Si O O Si O O O O Si Si O O O Si O Si O O O O O O O O Si O Si Si O O O O O Hf O O Hf Hf Hf O O Hf O O O O O Hf O O Hf Hf Hf Hf O O O O O Hf O Hf O O O Hf O O O O O O O Hf Hf Hf Hf Hf O Hf Hf O O O O O O Hf O O Hf O O O Hf O O Hf O O O O O O Sn O Sn O O O O Nd O O Sn Nd Sn Sn Sn O O O O O", "tags": "10101110010010010110101010010010010000111011101000000100111001110110001011212111111121122221121212111121122121122222111111212111111121111221111111111111111111111111111", "positions_angstrom": [[3.261, 1.384, 10.11], [4.858, 1.587, 7.733], [5.036, 6.909, 9.613], [4.294, 5.002, 6.812], [2.718, 1.332, 13.937], [4.407, 1.649, 11.243], [4.677, 5.071, 14.085], [9.667, 4.363, 6.216], [8.791, 8.791, 8.359], [3.783, 1.681, 12.727], [9.619, 6.216, 7.879], [8.195, 3.984, 6.837], [9.248, 6.25, 12.571], [8.882, 0.385, 5.265], [7.023, 5.058, 6.48], [9.692, 4.683, 10.468], [2.601, 3.229, 6.0], [3.444, 9.246, 11.088], [8.35, 2.398, 10.787], [2.325, 1.642, 6.101], [3.17, 4.976, 13.447], [7.65, 1.052, 6.11], [7.332, 6.77, 20.175], [9.894, 7.629, 8.616], [9.25, 9.908, 14.27], [5.708, 5.776, 7.068], [1.197, 8.036, 6.34], [1.205, 5.91, 11.768], [0.794, 8.129, 7.937], [0.125, 5.529, 6.785], [5.722, 8.218, 10.293], [8.999, 10.402, 8.365], [2.305, 1.253, 7.704], [7.721, 4.816, 14.235], [0.942, 1.291, 5.358], [7.701, 0.554, 7.662], [5.988, 5.991, 8.656], [3.509, 1.893, 8.611], [2.581, 7.6, 13.13], [9.331, 2.444, 18.444], [5.587, 4.52, 11.254], [0.524, 9.231, 5.487], [5.041, 9.372, 11.241], [8.485, 6.204, 14.017], [1.381, 2.239, 13.859], [8.339, 3.732, 8.433], [2.006, 6.086, 13.218], [3.242, 3.494, 8.62], [4.696, 9.592, 7.177], [5.389, 7.23, 6.407], [7.774, 2.646, 6.058], [4.857, 0.524, 6.475], [4.173, 8.086, 7.084], [7.096, 4.66, 10.681], [3.883, 7.493, 8.578], [3.593, 0.827, 5.492], [8.351, 3.85, 10.062], [5.536, 9.18, 12.791], [10.166, 5.997, 11.269], [1.544, 5.079, 7.445], [6.196, 0.616, 5.577], [10.181, 0.989, 12.214], [5.068, 3.054, 10.81], [10.122, 7.323, 10.235], [0.556, 6.672, 5.719], [9.554, 0.359, 9.793], [4.67, 5.794, 10.755], [10.387, 0.167, 5.845], [2.803, 8.039, 6.224], [2.924, 4.26, 7.215], [8.932, 0.931, 11.173], [10.269, 0.291, 7.455], [2.62, 2.759, 22.042], [8.523, 1.132, 21.914], [6.129, 4.554, 22.912], [0.502, 1.105, 16.127], [1.854, 6.3, 23.888], [7.319, 4.631, 18.238], [5.007, 6.525, 14.604], [1.371, 6.066, 20.228], [0.872, 6.227, 16.381], [1.627, 9.864, 20.226], [6.545, 9.664, 15.266], [8.571, 7.908, 21.969], [9.539, 1.051, 23.666], [5.039, 6.284, 21.465], [2.953, 4.525, 20.205], [6.127, 1.053, 22.919], [8.325, 2.801, 24.013], [3.184, 8.052, 23.85], [7.017, 6.306, 22.293], [9.983, 9.804, 19.154], [5.607, 4.498, 12.861], [1.854, 9.797, 23.892], [4.108, 8.047, 21.976], [7.018, 2.802, 22.294], [9.118, 4.35, 19.548], [8.323, 6.295, 24.009], [9.803, 6.238, 19.635], [0.473, 4.104, 20.262], [1.774, 6.509, 18.368], [0.598, 8.091, 20.662], [9.541, 4.552, 23.654], [4.979, 3.917, 15.258], [6.465, 2.75, 18.421], [3.18, 1.049, 23.84], [0.103, 2.793, 22.95], [5.097, 2.801, 21.379], [7.018, 9.803, 22.297], [8.554, 4.652, 21.805], [2.542, 6.335, 21.995], [8.323, 9.797, 24.019], [0.102, 6.299, 22.953], [0.101, 9.797, 22.962], [6.127, 8.053, 22.92], [0.814, 4.546, 24.726], [4.07, 4.543, 21.958], [4.127, 1.042, 21.999], [3.411, 3.12, 16.584], [7.108, 3.019, 14.872], [3.352, 7.931, 18.052], [4.678, 6.425, 18.063], [9.54, 8.052, 23.662], [9.123, 8.078, 20.065], [3.182, 4.553, 23.838], [2.601, 9.792, 22.054], [9.199, 2.732, 15.28], [5.095, 9.797, 21.474], [2.301, 10.26, 13.769], [1.971, 9.634, 18.225], [8.857, 0.972, 19.918], [3.1, 0.984, 20.19], [0.814, 1.052, 24.735], [6.572, 10.227, 17.2], [0.012, 8.238, 16.571], [10.108, 4.814, 17.541], [6.899, 0.839, 18.865], [1.853, 2.798, 23.886], [0.813, 8.046, 24.734], [7.856, 9.705, 20.448], [0.238, 10.02, 17.304], [0.477, 1.174, 20.364], [8.635, 10.14, 16.906], [7.648, 2.864, 20.247], [6.624, 1.925, 16.557], [7.94, 10.243, 11.614], [5.446, 0.437, 10.958], [1.944, 2.678, 20.042], [2.579, 7.504, 16.214], [10.158, 1.28, 14.223], [4.816, 9.251, 17.334], [1.847, 2.494, 18.009], [0.956, 6.015, 14.405], [7.712, 7.69, 14.041], [1.477, 9.179, 11.889], [7.219, 1.547, 13.655], [7.499, 8.01, 17.561], [6.538, 6.465, 18.4], [4.135, 8.575, 14.775], [8.598, 8.39, 15.771], [0.147, 3.022, 16.906], [7.287, 9.991, 13.44], [3.451, 1.545, 15.383], [1.83, 4.278, 16.203], [9.267, 6.452, 15.457], [3.202, 8.218, 20.091], [4.59, 3.064, 18.168]]}, "structure_after_r2SCAN": {"cell_angstrom": [10.5, 10.5, 30.0], "elements": "O O Si O Si Si Si O O O O Si O O O O O O O Si O Si O Si O Si Si O O Si O Si O O O O O Si O O Si O Si Si O O Si O O O O Si Si O O O Si O Si O O O O O O O O Si O Si Si O O O O O Hf O O Hf Hf Hf O O Hf O O O O O Hf O O Hf Hf Hf Hf O O O O O Hf O Hf O O O Hf O O O O O O O Hf Hf Hf Hf Hf O Hf Hf O O O O O O Hf O O Hf O O O Hf O O Hf O O O O O O Sn O Sn O O O O Nd O O Sn Nd Sn Sn Sn O O O O O", "tags": "10101110010010010110101010010010010000111011101000000100111001110110001011212111111121122221121212111121122121122222111111212111111121111221111111111111111111111111111", "positions_angstrom": [[3.254, 1.418, 10.119], [4.858, 1.587, 7.733], [5.041, 6.92, 9.611], [4.294, 5.002, 6.812], [2.728, 1.388, 13.925], [4.41, 1.681, 11.235], [4.648, 5.143, 14.069], [9.667, 4.363, 6.216], [8.791, 8.791, 8.359], [3.813, 1.733, 12.731], [9.619, 6.216, 7.879], [8.195, 3.984, 6.837], [9.211, 6.352, 12.557], [8.882, 0.385, 5.265], [7.023, 5.058, 6.48], [9.678, 4.722, 10.487], [2.601, 3.229, 6.0], [3.424, 9.274, 10.989], [8.372, 2.42, 10.782], [2.325, 1.642, 6.101], [3.145, 5.049, 13.431], [7.65, 1.052, 6.11], [7.268, 6.98, 20.143], [9.894, 7.629, 8.616], [9.182, 10.04, 14.279], [5.708, 5.776, 7.068], [1.197, 8.036, 6.34], [1.18, 5.958, 11.776], [0.794, 8.129, 7.937], [0.125, 5.529, 6.785], [5.725, 8.237, 10.283], [8.999, 10.402, 8.365], [2.305, 1.253, 7.704], [7.663, 4.971, 14.241], [0.942, 1.291, 5.358], [7.701, 0.554, 7.662], [5.988, 5.991, 8.656], [3.509, 1.893, 8.611], [2.593, 7.665, 13.113], [9.259, 2.621, 18.4], [5.588, 4.539, 11.256], [0.524, 9.231, 5.487], [5.007, 9.395, 11.205], [8.44, 6.344, 14.002], [1.375, 2.258, 13.787], [8.339, 3.732, 8.433], [1.99, 6.166, 13.21], [3.242, 3.494, 8.62], [4.696, 9.592, 7.177], [5.389, 7.23, 6.407], [7.774, 2.646, 6.058], [4.857, 0.524, 6.475], [4.173, 8.086, 7.084], [7.1, 4.678, 10.692], [3.883, 7.493, 8.578], [3.593, 0.827, 5.492], [8.354, 3.871, 10.062], [5.472, 9.229, 12.764], [10.142, 6.048, 11.276], [1.544, 5.079, 7.445], [6.196, 0.616, 5.577], [10.175, 0.991, 12.21], [5.075, 3.081, 10.795], [10.112, 7.354, 10.232], [0.556, 6.672, 5.719], [9.553, 0.364, 9.788], [4.679, 5.82, 10.767], [10.387, 0.167, 5.845], [2.803, 8.039, 6.224], [2.924, 4.26, 7.215], [8.934, 0.945, 11.16], [10.269, 0.291, 7.455], [2.556, 2.95, 22.029], [8.451, 1.326, 21.905], [6.062, 4.747, 22.898], [0.439, 1.252, 16.107], [1.787, 6.494, 23.874], [7.264, 4.815, 18.221], [5.005, 6.598, 14.564], [1.314, 6.245, 20.214], [0.849, 6.374, 16.363], [1.585, 10.042, 20.208], [6.416, 9.821, 15.208], [8.496, 8.098, 21.958], [9.472, 1.245, 23.652], [4.98, 6.478, 21.443], [2.882, 4.708, 20.184], [6.06, 1.247, 22.905], [8.258, 2.995, 23.999], [3.116, 8.245, 23.836], [6.95, 6.499, 22.279], [9.927, 9.978, 19.132], [5.585, 4.505, 12.868], [1.787, 9.991, 23.878], [4.045, 8.242, 21.966], [6.95, 2.996, 22.28], [9.063, 4.538, 19.521], [8.256, 6.489, 23.995], [9.751, 6.423, 19.616], [0.407, 4.28, 20.247], [1.712, 6.691, 18.355], [0.542, 8.276, 20.675], [9.474, 4.745, 23.639], [4.926, 4.012, 15.254], [6.446, 2.907, 18.362], [3.112, 1.243, 23.825], [0.035, 2.987, 22.936], [5.035, 2.996, 21.373], [6.95, 9.997, 22.283], [8.475, 4.848, 21.786], [2.486, 6.521, 21.984], [8.255, 9.991, 24.005], [0.034, 6.492, 22.939], [0.034, 9.991, 22.948], [6.059, 8.247, 22.906], [0.747, 4.74, 24.712], [4.005, 4.741, 21.951], [4.066, 1.233, 21.993], [3.351, 3.227, 16.576], [7.061, 3.131, 14.788], [3.291, 8.108, 18.024], [4.61, 6.592, 18.098], [9.472, 8.245, 23.648], [9.082, 8.262, 20.069], [3.114, 4.747, 23.824], [2.549, 9.98, 22.044], [9.167, 2.876, 15.185], [5.039, 9.991, 21.45], [2.378, 10.299, 13.776], [1.914, 9.803, 18.198], [8.801, 1.156, 19.911], [3.04, 1.165, 20.175], [0.746, 1.245, 24.721], [6.516, 10.368, 17.15], [-0.02, 8.383, 16.563], [10.073, 4.974, 17.522], [6.862, 0.994, 18.794], [1.786, 2.992, 23.872], [0.746, 8.239, 24.72], [7.806, 9.897, 20.44], [0.18, 10.165, 17.292], [0.415, 1.355, 20.346], [8.567, 10.266, 16.867], [7.599, 3.03, 20.219], [6.618, 2.093, 16.494], [7.924, 10.271, 11.597], [5.434, 0.459, 10.932], [1.882, 2.858, 20.028], [2.553, 7.642, 16.181], [10.12, 1.39, 14.198], [4.754, 9.376, 17.261], [1.781, 2.643, 17.996], [0.936, 6.132, 14.394], [7.686, 7.843, 14.013], [1.519, 9.259, 11.945], [7.175, 1.643, 13.588], [7.394, 8.157, 17.474], [6.475, 6.635, 18.38], [4.142, 8.638, 14.758], [8.571, 8.526, 15.752], [0.088, 3.177, 16.88], [7.224, 10.083, 13.406], [3.411, 1.651, 15.383], [1.788, 4.407, 16.173], [9.238, 6.608, 15.43], [3.144, 8.409, 20.07], [4.569, 3.191, 18.125]]}, "notes_on_the_results": {"known_limit": "Where our DFT code holds a lanthanide's 4f shell in the core, it uses pslibrary's PAW files with an added f projector. That projector was set by agreement with VASP, so a repeat in VASP isn't wholly independent. "}, "run_times": ["melt and quench of 2 cells with the learned potential PET-MAD, 64 runs (167 atoms): 2,183 to 5,127 s each on 4 vCPUs (AMD EPYC, Intel Xeon).", "r²SCAN relaxation in our DFT code, 128 runs (167 atoms): 126 to 1,354 s each on 16 vCPUs (AMD EPYC, Intel Xeon).", "HSE06 single point in our DFT code, 3 runs (167 atoms): 932 to 1,155 s each on 16 vCPUs (Intel Xeon)."]}